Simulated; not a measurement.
{"property": "migration barrier of a dopant or an impurity", "host": "Sc2O3", "host_structure": "bixbyite", "guest": "Br", "defect": "interstitial Br", "charge": 1, "unpaired_electrons": 0, "choice_of_charge": "A rough first look in r²SCAN tried the charges +1 and −1. This one was taken as the lowest of those over part of the gap. It needn't be the stable one at a given Fermi level.", "definition": "The highest point of the lowest path that was found on which the guest can travel without end in at least one direction, counted from the defect's lowest form (a form is a relaxed local minimum), at a fixed charge and spin. As for diffusion in equilibrium, the path needn't pass through that form, though a guest that starts there has to get out of it first. The guest may take a host atom's site while that atom stays beside it (within 3.3 Å for the lowest form, unless the path has a lower one, and about 4.7 Å on the way, or 0.3 Å more in the larger cell). It leaves out the energy to form the defect, and any trapping at others.", "method": "Plane-wave PAW DFT in our DFT code, on the host's r²SCAN lattice, with the supercell fixed and all atoms free. Forms were relaxed from many starts and joined by climbing-image elastic bands, in r²SCAN at 420 eV, in 80 sites with one mean-value k-point. The search then went on from its low forms and hops in 320 sites with the Γ point. In all it took 239 relaxations and 198 bands in r²SCAN. r²SCAN's barrier is from single points on the deciding structures, at 520 eV with one mean-value k-point. HSE06's adds to each of those the change from r²SCAN to HSE06 in the 80-site cell, where both relaxed the forms and the bands. HSE06 had no search of its own. The barrier has no spin polarisation. Single points at 420 eV, with the searches' k-points, then tested the lowest form and the highest saddle against r²SCAN's triplet and, if that lay under 2.5 eV above, against a start with opposite spins. Warnings about magnetism can come from those. A charged cell has a uniform background, and no correction, which would nearly cancel in a barrier. There is no zero-point, thermal, spin–orbit or added dispersion term.", "known_errors": "Against measured barriers of interstitials, r²SCAN missed 13 in covalent semiconductors, mostly silicon, by 0.11 eV on average (at worst 0.75 too low); 5 of H, Li and He in TiO₂, SnO₂ and In₂O₃ by 0.42 eV on average (at worst 1.15 too low); and 10 loosely measured ones, most in nitrides, by 0.43 eV on average (at worst 1.15 too low). HSE06 did about as well. None was of a halogen or in HfO₂, ZrO₂ or Al₂O₃, and a measured barrier can include trapping or be along a harder direction. The search can miss a lower form or path. A second one, with other random starts and twice the effort, moved 3 of 97 barriers by over 0.1 eV. VASP, on the same structures, came within 0.02 eV of 18 r²SCAN barriers of closed-shell defects in hosts with a gap, on average, and 0.11 at worst.", "migration_barrier_eV": {"r2SCAN": 1.75, "HSE06": 1.83}, "r2SCAN_barrier_is_for_travel": "in all three dimensions", "directions": {"about": "These are r²SCAN's as relaxed, and those by extent count from form A. Directions and planes are in the conventional cell, and stand for their equivalents, which together may span more dimensions than one path does. All but the lowest had a lighter search, and so are upper bounds.", "r2SCAN_barriers_by_extent_of_travel_eV": {"in all three dimensions": 1.75}}, "path": {"about": "Structures and energies here are r²SCAN's as relaxed, before the final single points, and energies count from form A. A letter stands for all of a form's copies by symmetry, and a hop may be taken either way. Up to five of the lowest forms are listed, with those on the path. Other atoms than those named may lie well off their sites.", "forms": {"A": {"r2SCAN_energy_eV": 0.0, "is": "Br between the sites, with a displaced Sc atom 2.7 Å from it. Nearest to the guest are 2 O at 2.00 Å."}, "B": {"r2SCAN_energy_eV": 0.05, "is": "Br on a site of O, with a displaced O atom 2.8 Å from it. Nearest to the guest are 4 Sc at 2.44 to 2.65 Å and 5 O at 2.72 to 3.01 Å."}, "C": {"r2SCAN_energy_eV": 0.21, "is": "Br 0.3 Å from a site of O, with a displaced O atom 2.7 Å from it. Nearest to the guest are 4 Sc at 2.47 to 2.63 Å and 7 O at 2.66 to 3.07 Å."}, "D": {"r2SCAN_energy_eV": 0.25, "is": "Br 0.3 Å from a site of O, with a displaced O atom 3.0 Å from it. Nearest to the guest are 4 Sc at 2.43 to 2.65 Å and 6 O at 2.66 to 3.03 Å."}, "E": {"r2SCAN_energy_eV": 0.27, "is": "Br between the sites. Nearest to the guest are 2 O at 1.98 to 2.00 Å and 1 Sc at 2.46 Å."}, "F": {"r2SCAN_energy_eV": 0.64, "is": "Br between the sites. Nearest to the guest are 2 O at 1.90 Å."}}, "hops": [{"hop": 1, "between": ["A", "F"], "largest_moves": "Br by 1.8 Å, Sc by 1.4 Å and Sc by 1.2 Å", "r2SCAN_energies_along_it_eV": [0.0, 0.24, 0.31, 0.52, 1.12, 1.75, 1.19, 0.77, 0.64], "is_the_highest": true}, {"hop": 2, "between": ["A", "A"], "largest_moves": "Br by 1.1 Å", "r2SCAN_energies_along_it_eV": [0.0, 0.2, 0.53, 0.22, 0.0]}], "a_sequence_of_hops_that_repeats": [1, 1, 2], "at_the_highest_saddle": "Nearest to the guest are 1 O at 1.81 Å."}, "r2SCAN_as_relaxed_by_sites_in_the_supercell_eV": {"80": 1.88, "320": 1.75, "80, for the larger cell's form and saddle": 1.88}, "structures": {"about": "The cells are the host's r²SCAN ones. The atoms are those within 4.5 Å of the guest, in Å from it, as r²SCAN relaxed them. The saddle needn't lie beside the lowest form.", "space_group": "Ia-3 (206)", "conventional_cell_ang": [[9.835, 0.0, 0.0], [0.0, 9.835, 0.0], [0.0, 0.0, 9.835]], "supercell_ang": [[-9.835, 9.835, 9.835], [9.835, -9.835, 9.835], [9.835, 9.835, -9.835]], "lowest_form": ["Br 0.00 0.00 0.00", "O -1.61 1.13 -0.37", "O 1.35 -1.47 -0.16", "Sc 2.04 -0.22 -1.74", "Sc -1.38 -1.16 2.01", "O -1.98 -1.85 0.19", "O 0.42 1.13 -2.48", "Sc -0.49 -2.40 -1.30", "O 0.92 1.34 2.37", "Sc -0.50 2.65 -1.36", "O 3.04 0.71 -0.15", "O 0.45 -1.64 2.62", "Sc -3.07 -0.33 -0.98", "O -1.96 0.68 2.51", "O 0.78 -1.61 -2.81", "O -1.91 -1.20 -2.46", "O 0.78 3.28 0.20", "Sc 2.29 2.21 1.19", "Sc 1.69 -2.83 1.28", "Sc -2.63 2.22 1.18", "Sc -0.52 -0.24 -3.76", "Sc 1.94 -0.21 3.28", "O 0.41 -3.91 -0.17", "Sc -0.50 1.87 3.65", "O 3.13 -1.66 2.16", "O -1.91 3.74 -0.12", "O -4.15 1.10 0.24", "O 3.14 1.15 -2.85", "O 3.53 1.02 2.54", "O -1.47 3.36 2.56"], "highest_saddle": ["Br 0.00 0.00 0.00", "O -1.74 0.41 0.28", "O 1.34 0.45 -1.87", "Sc 0.34 2.27 -0.83", "Sc 0.19 -1.26 2.15", "O 1.65 -1.99 0.60", "O -1.14 -2.38 0.87", "Sc -2.54 -1.26 -0.48", "O -1.25 -1.97 -1.87", "Sc 2.75 -0.97 -1.03", "O 1.48 0.34 2.76", "Sc 0.21 -3.09 -0.63", "O 1.54 2.63 0.84", "Sc -2.04 1.58 1.91", "O -1.14 3.03 0.50", "O -1.21 -0.03 3.06", "Sc 0.22 -0.96 -3.16", "O 1.48 -2.31 -2.13", "O -1.08 2.63 -2.25", "O 3.73 -0.02 0.50", "Sc 3.00 1.49 1.79", "O -3.44 -0.06 -1.83", "O -3.75 0.55 1.02", "O 1.68 3.19 -1.93", "O -1.09 0.42 -4.03", "O -0.78 2.67 3.21", "Sc 2.38 1.52 -3.21", "O 1.25 -2.37 3.35", "Sc -2.63 1.48 -3.10", "Sc 0.20 3.97 1.82", "Sc 0.20 1.14 4.26"]}, "warnings_in_any_run_including_those_set_aside": {"cutoff_below_recommended": "The cutoff of 420 eV is below the recommended 500 eV.", "changed_orbitals": "An atom's p, d or f electrons moved to other orbitals or atoms between two SCF runs.", "neb_end_point": "The first end point is at least 0.566 eV higher than another geometry on the same side of the energy maximum, so the barrier from this end point is underestimated.", "lost_moment": "An atom or the cell lost its initial magnetic moment."}, "run_times": ["a first look at one charge, with several r²SCAN relaxations side by side, in our DFT code (81 atoms): 157 s on 16 vCPUs (AMD EPYC).", "a stretch of the search, which is many r²SCAN relaxations and elastic bands, in our DFT code, 9 runs (81 to 321 atoms): 1,595 to 7,516 s each on 16 vCPUs (AMD EPYC).", "r²SCAN single point, in our DFT code, 2 runs (81 atoms): 17 to 24 s each on 16 vCPUs (AMD EPYC).", "r²SCAN single point, at the higher cutoff and on the finer mesh, in our DFT code, 6 runs (321 atoms): 125 to 157 s each on 16 vCPUs (AMD EPYC).", "relaxations in r²SCAN and then in HSE06, in our DFT code, 2 runs (81 atoms): 86 to 92 s each on 16 vCPUs (AMD EPYC).", "elastic bands in r²SCAN and then in HSE06, with their ends' relaxations, in our DFT code, 4 runs (81 atoms): 278 to 562 s each on 16 vCPUs (AMD EPYC).", "HSE06 single point, in our DFT code (81 atoms): 54 s on 16 vCPUs (AMD EPYC).", "r²SCAN single points that test a closed shell against spin-polarised states, in our DFT code (321 atoms): 524 s on 16 vCPUs (AMD EPYC).", "r²SCAN and HSE06 single points that test a closed shell against spin-polarised states, in our DFT code, 2 runs (81 atoms): 148 to 152 s each on 16 vCPUs (AMD EPYC)."]}